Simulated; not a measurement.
{"formula": "CaY2H8", "space_group": "Immm", "property": "relaxed structure and formation energy", "method": {"name": "r²SCAN", "program": "dft", "known_error": "On compounds other than oxides and halides in our tests, it missed measured formation enthalpies by 0.06 eV per atom and volumes by 1.6% on average. Its competing phases and elements may have used any of our builds. Put on one zero, their energies agreed within 0.13 meV per atom in nine of ten, but about one magnetic run in fifty ended in another state."}, "notes": ["A learned potential took the relaxation's first steps, and DFT finished it. No distortion of lower symmetry was looked for, except any that an order of spins or orbitals brings, so the crystal may be unstable against one.", "The hull is built from a list of measured and predicted phases of these elements, in the same method. Most of those were relaxed by a learned potential and then loosely by DFT, which in a few left the potential's cell as it was.", "In our tests the cohesive energies of 22 transition metals missed by 0.4 eV per atom on average, and a compound carries its elements' errors in proportion.", "The formation energy leaves out zero-point energy, which matters with so much hydrogen.", "A label such as H1 counts that element's sites, in the structure's order.", "The formation energy is relative to fcc Ca, hcp Y (ferromagnetic in r²SCAN, unlike the real metal; the moments lower that metal by about 40 meV per Y atom) and H₂ molecules.", "Our list of phases has no other structure of this formula, so none was compared."], "structure": {"cell": {"a": 3.682, "b": 5.21, "c": 11.048}, "sites": [["Ca", "2a", 0, 0, 0], ["Y", "4i", 0, 0, 0.3229], ["H", "4h", 0, 0.2177, 0.5], ["H", "4j", 0.5, 0, 0.1774], ["H", "8l", 0, 0.2739, 0.1563]], "relaxed_in": "r²SCAN", "before_relaxation": {"source": "a calculated one from the Alexandria database", "space_group": "Immm", "cell": {"a": 3.685, "b": 5.176, "c": 11.044}, "sites": [["Ca", "2a", 0, 0, 0], ["Y", "4i", 0, 0, 0.3231], ["H", "4h", 0, 0.2193, 0.5], ["H", "4j", 0.5, 0, 0.1773], ["H", "8l", 0, 0.2735, 0.1565]]}}, "values": {"formation_energy_eV_per_atom": -0.682, "energy_above_hull_meV_per_atom": 20, "cohesive_energy_eV_per_atom": 3.32, "band_gap_eV": 0.98, "gap_is_direct": false, "least_direct_gap_eV": 1.95, "density_g_per_cm3": 3.54, "volume_Å3_per_atom": 9.63, "magnetic_order": "none", "dimensions_of_bonding": 3, "is_polar": false, "nearest_neighbours_Å": {"H–H": 2.18, "Y–H": 2.2, "Ca–H": 2.24}, "neighbours": {"Ca": "12 H (4 at 2.24, 4 at 2.36 and 4 at 2.69 Å) [distorted CaH₁₂ cuboctahedron]", "Y": "12 H at 2.20 to 2.61 Å [distorted YH₁₂ anticuboctahedron]", "H1": "2 Y at 2.26 Å and 2 Ca at 2.36 Å", "H2": "2 H at 2.18 Å (65° apart), 4 Y (2 at 2.44 and 2 at 2.61 Å) and 2 Ca at 2.69 Å", "H3": "1 H at 2.18 Å, 3 Y (2 at 2.20 and 1 at 2.33 Å) and 1 Ca at 2.24 Å"}, "shortest_distances_of_other_pairs_Å": {"Ca–Y": 3.57, "Y–Y": 3.57, "Ca–Ca": 3.68}, "lowest_mixture_of_other_formulas": [{"formula": "YH3", "space_group": "P6_3cm", "share_of_atoms": 0.727, "formation_energy_eV_per_atom": -0.714, "structure_is_from": "the Materials Project"}, {"formula": "CaH2", "space_group": "Pnma", "share_of_atoms": 0.273, "formation_energy_eV_per_atom": -0.673, "structure_is_from": "the Materials Project"}], "energy_above_that_mixture_meV_per_atom": 20}, "notes_on_the_results": {"notes": ["Through its 12 H, Ca shares faces with 2 Ca and 10 Y, and corners with 4 Y. Through its 12 H, Y shares faces with 5 Ca and 6 Y, an edge with 1 Y, and corners with 2 Ca and 2 Y.", "The relaxed crystal is itself among the listed phases, one from Alexandria.", "No moments survive from a start with parallel spins.", "The band gap is indirect, from a point near k = (0, 0.3, 1) to a point near k = (0.4, 0, 1). The least direct gap lies at a point near k = (0, 0.32, 1). Here k is in the reciprocal axes of the conventional cell.", "At its size, the gap in r²SCAN is typically 20 to 40% too narrow, by our tests, and can be under half the real one."]}, "run_times": {"relaxation_and_ground_state": ["The learned potential PET-MAD, first guess at the structure, which DFT may not use (11 atoms): 12 s on 4 vCPUs (AMD EPYC).", "r²SCAN single point, 2 runs (11 atoms): 6 s (120 k-points, spin-polarised) and 6 s (360 k-points) on 4 vCPUs (Intel Xeon 6975P-C).", "r²SCAN relaxation (11 atoms, 120 k-points, 6 steps): 3 s on one H100 GPU.", "r²SCAN single point with band energies, 4 runs (11 atoms, 72 k-points): from 7 s (bands at 39 k-points) to 10 s (bands at 110 k-points) on 4 vCPUs (Intel Xeon), summing to 33 s.", "Together these used 3.8 vCPU-minutes and 3 s of an H100."]}}